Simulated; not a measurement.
{"formula": "Ag2CdSiTe2Se2", "space_group": "C2", "property": "point defect", "of": {"defect": "Pm on Cd's site"}, "method": {"name": "r²SCAN+rVV10 supercell at one k-point, searched from several starting structures in PBEsol, corrected for its size, and set against HSE06's band edges, with the 4f electrons of Pm held in the core, as many as Pm³⁺ has", "program": "VASP 6.6.1, with our DFT code for the band edges and the permittivity, and pydefect 0.10.1 for the correction", "known_error": "This sort of defect wasn't checked systematically, but donors' levels deeper than 0.1 eV were 0.4 eV from measured ones on average, and anion vacancies' 0.6 eV; any level at which the 4f shell of Pm gains or loses an electron is missing, and so is any charge that needs one; formation energies were 0.5 eV off for Schottky and Frenkel pairs, nearly all in halides, and a like calculation of neutral oxygen vacancies was 0.8 eV off."}, "notes": ["Charges from +1 to −1 were calculated, in a supercell of 48 atoms whose images lie 11.4 Å apart. There, at one mean-value k-point, away from Γ, VASP relaxed 13 defect structures with PBEsol, and then, with r²SCAN+rVV10, the best at each charge that the defect held. A relaxation stops, often at its first step in the second functional, once it is predicted to gain under 4 meV more in the first or 8 meV in the second, and that gain is counted. One that runs out of steps may have up to 50 meV left. The size correction (after Kumagai and Oba) uses a static permittivity of 10.2 to 11.5 by axis.", "Only the nearest neighbours are listed, so longer bonds may be left out.", "The remaining notes are on the crystal's structure and ground state.", "r²SCAN+rVV10 puts Cu's and Ag's filled d levels too high, so such a compound's gap is typically 0.6 to 1.1 eV too narrow, and can close.", "With spin–orbit coupling a gap in r²SCAN+rVV10 is usually too narrow, so it needn't be nearer the real one than the gap without."], "caution": "Some of these results are doubtful; see the notes after them.", "values": {"stable_charges": null, "transition_levels": null, "formation_energy_with_fermi_level_at_valence_band_top_eV": null, "formation_energy_with_fermi_level_in_mid_gap_eV": null}, "structure": {"cell": {"a": 13.541, "b": 6.044, "c": 6.004, "beta": 114.75}, "sites": [["Ag", "4c", 0.2487, 0, 0.2842], ["Cd", "2a", 0, 0.533, 0], ["Si", "2b", 0, 0.051, 0.5], ["Te", "4c", 0.1277, 0.8039, 0.8387], ["Se", "4c", 0.1102, 0.253, 0.3738]], "relaxed_in": "r²SCAN+rVV10", "starting_structure": "a calculated one from the Open Quantum Materials Database"}, "ground_state": {"method": "r²SCAN+rVV10", "program": "our DFT code", "energy_above_hull_meV_per_atom": 60, "magnetic_order": "none"}, "notes_on_the_results": {"notes": ["The band edges are HSE06's, by our DFT code, 1.3 eV apart. Aligned by the mean electrostatic potential, HSE06's valence-band top lies 0.34 eV below r²SCAN+rVV10's, and its conduction-band bottom 0.20 eV above r²SCAN+rVV10's, whose gap is 0.79 eV with the supercell's settings. These values leave out spin–orbit coupling, which narrows the ground state's gap by 0.11 eV. Unless it is said below, a deep level stays put while those edges move, so its depth changes by that edge's shift.", "The defect's levels aren't settled, since at a charge of −1 the whole cell rearranged. Started from the same rearrangement, the perfect supercell gains nothing that matters in PBEsol, so the rearrangement is the defect's own, and reaches too far for this cell.", "The study goes on without counting those runs of the defect, so none of the numbers below is settled. That leaves no calculated state at a charge of −1, though one there may be stable. It may lie far lower, so any formation energy below may be far too high, and any charge beyond those that were calculated is a guess. As the Fermi level rises through the gap, the defect's charge goes from +1 to 0. (+1/0) is shallow: no deeper state of its electron was found, and a hydrogen-like model with a calculated band mass of 0.13 free-electron masses binds it by roughly 0.015 eV.", "At a charge of +1, it has 2 Se at 2.82 to 2.86 Å, 4 Te at 3.09 to 3.58 Å and 2 Ag at 3.33 to 3.37 Å, where Cd had 2 Se at 2.71 Å and 2 Te at 2.83 Å, and lies 1.5 Å off the site, and one Te atom has moved 0.8 Å towards the defect's site.", "Formation energy, not settled: 1.28 eV with the Fermi level in mid-gap (0.62 eV at the valence-band top and 1.93 eV at the conduction-band bottom), under the conditions of growth that favour the defect most, with chemical potentials, counted from the elements at 0 K, of −4.53 eV for Pm and −0.87 eV for Cd, in equilibrium with elemental Si, solid Ag₂Te from the Materials Project, solid CdTe from the Materials Project, solid SiSe₂ (structure by analogy), solid Si₂Te₃ from our own calculations and solid Pm₃AgSiSe₇ (structure by analogy). These energies put the crystal 60 meV per atom above its competing phases of other formulas, so it is taken as level with them, which narrows the chemical potentials' range or fixes them.", "The 4f electrons of Pm are held in the core, so any band edge, level or trapping that they would bring is left out. At a charge of −1 the extra electrons spread widely from each of the search's usual starting structures that settled in PBEsol, whose conduction band lies too low. So four distorted starting structures were relaxed again at a k-point where that band lies 0.31 eV higher. The lowest structure that kept those electrons localised gave no such state back at the usual k-point, with its atoms held. A DX centre isn't ruled out.", "These further numbers aren't settled. A state at a charge of −1 isn't counted, since the whole cell rearranged. If it is counted, then by r²SCAN+rVV10's own states, at +1, 0 and −1, the uncounted state at a charge of −1 misses being stable by 0.17 eV."]}, "run_times": {"this_property": ["Our DFT code, r²SCAN single point, 2 runs (8 atoms): 10 s (48 k-points) and 22 s (200 k-points) on 4 vCPUs.", "Our DFT code, r²SCAN single point with band energies, 3 runs (8 atoms, 96 k-points): from 16 s (bands at 17 k-points) to 44 s (bands at 180 k-points) on 4 vCPUs, summing to 96 s.", "Our DFT code, HSE06 single point with band energies (8 atoms, 75 k-points, bands at 2 k-points): 2.4 min on 16 vCPUs (AMD EPYC).", "Our DFT code, HSE06 single point (8 atoms, 75 k-points): 1.8 min on 16 vCPUs (AMD EPYC).", "Our DFT code, r²SCAN single point with band energies (8 atoms, 100 k-points, bands at 4 k-points): 16 s on 4 vCPUs (AMD EPYC).", "Our DFT code, r²SCAN DFPT Γ-point phonons, permittivity and Born charges with their ground state (8 atoms, 96 k-points, 648-point k-mesh for the density and further k-points of its own for the field's response): 3.2 min on 16 vCPUs (AMD EPYC).", "pydefect, finite-size charge corrections, 15 runs: 2 to 3 s each on 4 vCPUs (AMD EPYC), summing to 34 s.", "Its runs, timed or not, include those on the perfect crystal, and any on an element, but not those behind its hull of competing phases."]}}